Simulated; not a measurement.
{"formula": "CaZr4O9", "space_group": "C2/m", "property": "Seebeck coefficient against doping and temperature", "of": {"carriers": "electrons"}, "method": {"name": "Boltzmann equation at a constant relaxation time, on HSE06's bands with spin–orbit coupling, as our own script fitted them to its levels and r²SCAN's", "program": "The DFT code and BoltzTraP2 26.3.1", "known_error": "In our only tests with gaps over 1 eV in r²SCAN, on three oxides and TiCoSb, whose gaps reach 2.2 eV, it fell short of all 14 measured coefficients, typically by a third. Our checks add no k-points between the lines that a note describes, so a value can occasionally be off by several times what they show, above all where many bands cross near an edge, as in a supercell."}, "notes": ["Each mass is that of one parabolic band with as many electrons and the same conductivity or Seebeck coefficient.", "While one sign of carrier conducts, the coefficient depends on how the relaxation time changes with energy, and not on its length. The second set of values has scattering in proportion to the density of states, which in doped crystals missed measurements by more, nearly always falling short, and sometimes had the wrong sign.", "The highest power factor is sought among the dopings of 10¹⁷ to 10²¹ per cm³ that give the coefficient the carriers' own sign, and leave the Fermi level within 0.5 eV of the gap.", "Doping only moves the Fermi level in the static crystal's bands, which is crude at 10²¹ per cm³. Phonon drag and polarons are left out, and whether the crystal can be so doped or so heated isn't calculated.", "The remaining notes are on the crystal's structure and ground state.", "The gap in r²SCAN is typically 20 to 30% too narrow, by our tests."], "caution": "Some of these results are doubtful; see the notes after them.", "structure": {"cell": {"a": 32.681, "b": 3.473, "c": 6.134, "beta": 92.28}, "sites": [["Ca", "2a", 0, 0, 0], ["Ca", "2d", 0, 0.5, 0.5], ["Zr", "4i", 0.0873, 0, 0.6688], ["Zr", "4i", 0.1919, 0, 0.3962], ["Zr", "4i", 0.2934, 0, 0.1161], ["Zr", "4i", 0.3951, 0, 0.8257], ["O", "4i", 0.0263, 0, 0.6928], ["O", "4i", 0.0727, 0, 0.0606], ["O", "4i", 0.1286, 0, 0.3949], ["O", "4i", 0.182, 0, 0.7578], ["O", "4i", 0.2301, 0, 0.1196], ["O", "4i", 0.2842, 0, 0.4764], ["O", "4i", 0.3314, 0, 0.8397], ["O", "4i", 0.39, 0, 0.1828], ["O", "4i", 0.4318, 0, 0.5612]], "relaxed_in": "r²SCAN", "starting_structure": "a calculated one from the Alexandria database"}, "values": {"net_doping_per_cm3": [1e+18, 1e+19, 1e+20, 1e+21], "seebeck_coefficient_microvolt_per_K": {"300 K": [-538, -340, -146, -22], "600 K": [-604, -406, -210, -41], "900 K": [-641, -443, -246, -57]}, "seebeck_coefficient_with_scattering_by_density_of_states_microvolt_per_K": {"300 K": [-529, -330, -134, -46], "600 K": [-591, -393, -197, -71], "900 K": [-640, -442, -247, -88]}, "seebeck_coefficient_by_axis_microvolt_per_K": {"best conducting": {"300 K": [-541, -343, -149, -24], "600 K": [-611, -412, -217, -45], "900 K": [-649, -451, -254, -61]}, "second": {"300 K": [-526, -328, -130, 32], "600 K": [-570, -372, -170, 40], "900 K": [-591, -392, -190, 34]}, "third": {"300 K": [null, null, null, null], "600 K": [null, null, null, null], "900 K": [null, null, null, null]}}, "conductivity_over_relaxation_time_1e18_per_ohm_m_s": {"300 K": [0.021, 0.21, 2.1, 17], "600 K": [0.02, 0.2, 2.0, 16], "900 K": [0.019, 0.19, 1.9, 16]}, "conductivity_over_relaxation_time_by_axis_1e18_per_ohm_m_s": {"best conducting": {"300 K": [0.051, 0.51, 5.1, 47], "600 K": [0.05, 0.5, 5.0, 47], "900 K": [0.049, 0.49, 4.9, 47]}, "second": {"300 K": [0.013, 0.13, 1.2, 2.1], "600 K": [0.01, 0.1, 0.92, 2.2], "900 K": [0.0079, 0.078, 0.72, 2.1]}, "third": {"300 K": [null, null, null, null], "600 K": [null, null, null, null], "900 K": [null, null, null, null]}}, "fermi_level_above_the_conduction_band_bottom_eV": {"300 K": [-0.11, -0.05, 0.03, 0.28], "600 K": [-0.26, -0.14, 0.0, 0.29], "900 K": [-0.42, -0.24, -0.05, 0.3]}, "conductivity_mass_in_electron_masses": {"300 K": [1.3, 1.3, 1.4, 1.7], "600 K": [1.4, 1.4, 1.4, 1.7], "900 K": [1.5, 1.5, 1.5, 1.7]}, "seebeck_mass_in_electron_masses": {"300 K": [1.4, 1.4, 1.3, 0.72], "600 K": [1.2, 1.2, 1.1, 0.69], "900 K": [1.0, 1.0, 1.0, 0.65]}, "highest_power_factor_over_relaxation_time_1e10_W_per_m_K2_s": {"300 K": 4.5, "600 K": 9.1, "900 K": 13}, "doping_at_that_power_factor_per_cm3": {"300 K": 8e+19, "600 K": 2e+20, "900 K": 2e+20}, "seebeck_coefficient_at_that_power_factor_microvolt_per_K": {"300 K": -167, "600 K": -166, "900 K": -172}, "gap_of_these_bands_eV": 3.46}, "ground_state": {"method": "r²SCAN", "program": "dft", "energy_above_hull_meV_per_atom": 102, "magnetic_order": "none"}, "notes_on_the_results": {"notes": ["The bands are r²SCAN's, corrected by a fit to HSE06's own levels at 36 k-points. Near the edges the fit misses a point that is left out of it by about 2 meV, on average.", "The bands have a gap of 3.46 eV, against a gap of 2.38 eV in r²SCAN with spin–orbit coupling.", "The sums count the calculated bands' states within 1.2 eV of the band edges, with BoltzTraP2's limit on the Fermi function's argument (fd._FD_XMAX) set to 60. For the second set, our script finds the mean squared velocity at each energy in bins of 0.005 meV, on up to eight randomly shifted k-meshes.", "BoltzTraP2 interpolated the bands from 505 k-points that symmetry leaves distinct, and misses further points near the edges by about 1 meV. The crystal's lattice planes lie up to 16.3 Å apart, so each k-point near a band edge was put on a line of 16 across the zone, at right angles to those planes. As a check, the sums were repeated with lines of half as many, and with a Fourier series that is smoother from one line to the next, each time with other random shifts. That changes the given tables of Seebeck coefficients and conductivities by 4% or less, with a coefficient's size taken as at least 86 μV/K and at most 500. Any that it changes by over 5%, or doesn't give, is null, as is an axis's coefficient wherever its conductivity is. So is any mass or power factor that rests on one, or itself changes by over 10%, or whose best doping isn't settled. The values along an axis are null wherever it conducts under 2% as well as the best, since the fit's errors of a few meV can exceed the bands' own dispersion along it.", "The values without an axis are for grains of all orientations side by side. In so low a symmetry the axes are the conductivity's principal ones, which are found anew at each doping and temperature. It can conduct under 5% as well along the second and along the third as it does at best, so the coefficient there is of little use.", "The remaining notes are on the crystal's structure and ground state.", "Another structure of this formula, one from the Materials Project in space group C2/c, lies 98 meV per atom below the crystal."]}, "run_times": {"this_property": ["r²SCAN+SOC single point with band energies, 4 runs (28 atoms, 49 k-points): from 35 s (bands at 6 k-points) to 83 s (bands at 43 k-points) on 16 vCPUs, summing to 3.5 min.", "Gaussian-process model of a hybrid's correction to the bands, 3 runs: 2 s each on 4 vCPUs (AMD EPYC), summing to 6 s.", "HSE06+SOC single point with band energies, 5 runs (28 atoms, 15 k-points, bands at 6 k-points, light settings): 83 s to 4.4 min each on 32 vCPUs (Intel Xeon), summing to 11 min.", "r²SCAN+SOC single point with band energies, 6 runs (28 atoms, 49 k-points, bands at 69 k-points): 55 s to 2.4 min each on 16 vCPUs (Intel Xeon), summing to 8.8 min.", "BoltzTraP2, band interpolation and Boltzmann transport, 3 runs (28 atoms, 17 bands): from 22 s (257 irreducible k-points) to 49 s (505 irreducible k-points) on 4 vCPUs (AMD EPYC), summing to 2.0 min.", "Together these used 9.4 vCPU-hours."]}}